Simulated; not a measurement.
{"formula": "Mo5O12F3", "space_group": "P1", "property": "band gap and magnetic moments under pressure", "method": {"name": "r²SCAN+U (U = 2.7 eV on Mo), from cells of slightly less and more volume with the shape and atoms relaxed, at 0 K", "program": "dft", "known_error": "In our tests of r²SCAN on nine mostly stiff crystals without moments, the gap's dE/d ln V was on average 1.0 eV from the measured one and its dE/dP 7 meV per GPa, though a soft crystal's error per GPa can be many times that, and those tests say nothing of a magnet's slopes."}, "notes": ["The remaining notes are on the crystal's structure and ground state.", "The gap in r²SCAN+U may be too narrow, but a U on Mo or W can also open a gap in a crystal that is really a metal.", "r²SCAN+U can choose the wrong magnetic order, or give one to a crystal that really has none.", "A U can give moments to a compound with one d electron that really has none, as it does the metal SrVO₃, and VO₂, whose ions really pair."], "caution": "Some of these results are doubtful; see the notes after them.", "values": {"gap_slope_with_pressure_meV_per_GPa": null, "gap_slope_with_log_volume_eV": null, "least_direct_gap_slope_with_log_volume_eV": null, "log_moment_slope_with_log_volume": null, "hydrostatic_bulk_modulus_GPa": null}, "structure": {"cell": {"a": 5.524, "b": 6.68, "c": 8.439, "alpha": 76.7, "beta": 71.12, "gamma": 89.65}, "sites": [["Mo", "1a", 0, 0, 0], ["Mo", "1a", 0.1124, 0.8058, 0.5985], ["Mo", "1a", 0.4208, 0.6283, 0.1909], ["Mo", "1a", 0.5287, 0.4202, 0.7947], ["Mo", "1a", 0.7677, 0.2216, 0.3913], ["O", "1a", 0.0782, 0.9111, 0.7884], ["O", "1a", 0.1664, 0.8147, 0.0951], ["O", "1a", 0.2747, 0.7175, 0.3981], ["O", "1a", 0.281, 0.2125, 0.8922], ["O", "1a", 0.3677, 0.6072, 0.6961], ["O", "1a", 0.4774, 0.5112, 0.9924], ["O", "1a", 0.5896, 0.4313, 0.2904], ["O", "1a", 0.6697, 0.8264, 0.0884], ["O", "1a", 0.6823, 0.3137, 0.595], ["O", "1a", 0.8662, 0.6075, 0.6962], ["O", "1a", 0.8755, 0.1212, 0.1962], ["O", "1a", 0.9542, 0.0012, 0.4998], ["F", "1a", 0.0882, 0.4192, 0.2944], ["F", "1a", 0.4575, 0.024, 0.4909], ["F", "1a", 0.784, 0.2138, 0.8937]], "relaxed_in": "r²SCAN+U (U = 2.7 eV on Mo)", "starting_structure": "a calculated one from the Alexandria database"}, "ground_state": {"method": "r²SCAN+U", "program": "dft", "energy_above_hull_meV_per_atom": 4, "band_gap_eV": 0.39, "magnetic_order": "antiferromagnetic"}, "notes_on_the_results": {"notes": ["Under pressure the structure rearranges, with atoms moving by up to 0.11 Å, so the numbers that follow may be far off, and don't count as results. With 1% less and more volume (steps of 0.01 in ln V), and the shape and atoms relaxed, in the same magnetic order, the pressure changes by +1.50 and −1.21 GPa, which is a bulk modulus of 135 GPa. Each 1% of volume changes a by 0.42%, b by 0.33% and c by 0.23%, and the angles too. The r²SCAN+U gap changes by −14 meV when squeezed and by +100 meV when stretched. Those make no single slope. The squeezed side alone gives a dE/d ln V of 1.36 eV and the stretched side 10.02, and neither counts as a result. The least direct gap changes by +12 meV when squeezed and by +94 meV when stretched. Those make no single slope. The squeezed side alone gives a dE/d ln V of −1.24 eV and the stretched side 9.37, and neither counts as a result. The integral of the spin density's size, which is 0.18 μB per atom, changes by +2.86% when squeezed and by +0.69% when stretched. Those make no single slope, as where the spin state changes. The squeezed side alone gives a d ln m/d ln V of −2.86 and the stretched side 0.69, and neither counts as a result.", "Its elastic constants didn't settle whether the structure is mechanically stable, and these results are for it with its symmetry kept."]}, "run_times": {"this_property": ["r²SCAN+U relaxation in a fixed cell, 11 runs (40 atoms, 72 k-points, spin-polarised): from 3.5 min (7 steps) to 9.9 min (18 steps) on 16 vCPUs (AMD EPYC), summing to 72 min.", "r²SCAN+U single point with band energies, 3 runs (40 atoms, 72 k-points, bands at 80 k-points, spin-polarised): 2.2 to 2.6 min each on 16 vCPUs (AMD EPYC), summing to 7.4 min.", "Together these used 21 vCPU-hours."]}}